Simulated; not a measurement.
{"formula": "Ag2MoI4O14", "space_group": "C2/c", "property": "an insulator's quasiparticle gap, as photoemission measures it", "method": {"name": "G₀W₀, starting from the crystal as relaxed in r²SCAN", "program": "dft", "settings": {"start": "r²SCAN"}, "as_run": ["G₀W₀ from r²SCAN, by the DFT code, on the structure that r²SCAN relaxed in the DFT code, with the screening's full dependence on frequency and without spin–orbit coupling or phonons."], "by_quantity": ["band gap, least direct gap: G₀W₀ from r²SCAN"], "in_general": "One step of many-body perturbation theory corrects a starting functional's band edges for screened exchange and correlation. Excitons, phonons and spin–orbit coupling, which usually lower absorption edges, are left out. Started from r²SCAN it averaged 0.1 eV above 24 simple solids' measured gaps, and started from HSE06 0.3, scattering by 0.2. Those tests extrapolated the basis, where this calculation takes the DFT code's correction for it, and their errors needn't hold where compact d or f levels form a band edge. The DFT code calculates the quasiparticle levels. Our own scripts extrapolate them in k-points, apply the DFT code's correction for the incomplete basis, interpolate the corrections onto the crystal's denser bands, and for heavy atoms may estimate spin–orbit coupling from its effect in r²SCAN."}, "notes": ["G₀W₀ from r²SCAN, by the DFT code, on the structure that r²SCAN relaxed in the DFT code, with the screening's full dependence on frequency and without spin–orbit coupling or phonons."], "caution": "Some of these results are doubtful; see the notes after them.", "structure": {"cell": {"a": 12.571, "b": 5.702, "c": 17.516, "beta": 99.07}, "sites": [["Ag", "8f", 0.1747, -0.0014, 0.4615], ["Mo", "4e", 0, 0.9264, 0.25], ["I", "8f", 0.0435, 0.4134, 0.5886], ["I", "8f", 0.2125, 0.5048, 0.8265], ["O", "8f", 0.0128, 0.151, 0.8592], ["O", "8f", 0.0493, 0.3062, 0.9976], ["O", "8f", 0.1093, 0.1107, 0.2552], ["O", "8f", 0.1146, 0.3707, 0.7491], ["O", "8f", 0.1224, 0.3899, 0.3907], ["O", "8f", 0.1619, 0.2553, 0.5681], ["O", "8f", 0.2362, 0.2547, 0.1213]], "relaxed_in": "r²SCAN", "starting_structure": "a measured one from the Crystallography Open Database"}, "values": {"band_gap_by_G₀W₀_from_r²SCAN_in_eV": 3.98, "least_direct_gap_by_G₀W₀_from_r²SCAN_in_eV": 4.13, "excess_of_the_least_direct_gap_over_the_band_gap_by_G₀W₀_from_r²SCAN_in_eV": 0.15}, "notes_on_the_results": {"notes": ["Band gap by G₀W₀: 3.98 eV, indirect, from the zone-boundary point k = (1, 0, 0) to the zone-boundary point k = (0.5, 0.5, 0). The least direct gap is 4.13 eV, at the zone-boundary point k = (1, 0, 0). Here k is in the reciprocal axes of the conventional cell.", "In r²SCAN, G₀W₀'s two edge states lie 2.13 eV apart. With bare exact exchange in place of r²SCAN's exchange and correlation they would lie 12.3 eV apart, so screening takes back 8.3 eV. The quasiparticles' weights Z are 0.74 at the top and 0.77 at the bottom.", "Convergence: 12 k-points, with the screening and the empty bands cut off at 100 eV, give an unconverged 3.73 eV between the final edge states. Extrapolating the mesh, from 5 and 12 points, changes that by 0.00 eV. The DFT code's own correction for the incomplete basis, taken from two further runs on that finer mesh, one without it and one with it and with the program's own choice of bands and screening cutoff, changes those states' separation by +0.25 eV. The numerical error is about ±0.25 eV, mostly from the basis. That error's share from the basis isn't measured for this crystal, but is taken as 40% of the correction, and at least 0.25 eV.", "The compact d levels of Ag converge very slowly with the basis in GW, so where they form a band edge, the gap rests on the DFT code's correction for that basis, and may be off by a few tenths of an eV. Spin–orbit coupling narrows r²SCAN's gap by 0.06 eV, and with its effect on each edge G₀W₀ would give about 3.92 eV."], "on_the_method": {"caveats": ["The compact d levels of Ag converge very slowly with the basis in GW, so where they form a band edge, the gap rests on the DFT code's correction for that basis, and may be off by a few tenths of an eV.", "The numerical error is about ±0.25 eV, mostly from the basis. That error's share from the basis isn't measured for this crystal, but is taken as 40% of the correction, and at least 0.25 eV."], "uncertainty_of_the_calculation": {"band gap": "0.25 eV"}}}, "run_times": {"this_calculation": ["G₀W₀@r²SCAN quasiparticle energies with their ground state (42 atoms, 5 k-points, 1,612 bands, 100 eV screening cutoff): 35 s on 16 vCPUs (AMD EPYC).", "G₀W₀@r²SCAN quasiparticle energies with their ground state (42 atoms, 12 k-points, 1,612 bands, 100 eV screening cutoff): 56 s on 60 vCPUs (AMD EPYC).", "G₀W₀@r²SCAN quasiparticle energies without the basis correction, with their ground state (42 atoms, 12 k-points, 1,612 bands, 100 eV screening cutoff): 1.8 min on 16 vCPUs (Intel Xeon).", "G₀W₀@r²SCAN quasiparticle energies with the basis correction, with their ground state (42 atoms, 12 k-points, 1,024 bands, 100 eV screening cutoff): 76 s on 16 vCPUs (Intel Xeon).", "r²SCAN single point with band energies, 2 runs (42 atoms, 15 k-points, bands at 3 k-points): 6 s each on 16 vCPUs (AMD EPYC).", "r²SCAN+SOC single point with band energies (42 atoms, 15 k-points, with a search for the band edges over many further k-points): 41 s on 16 vCPUs (AMD EPYC).", "Together these used 2.1 vCPU-hours."]}}